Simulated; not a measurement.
{"formula": "LaTi0.75Co0.25O3", "space_group": "Pnma", "property": "random alloy", "of": {"alloy": "LaTi1-xCoxO3", "x": 0.25}, "method": {"name": "r²SCAN+U (U = 1.4 eV on Ti and 2.3 eV on Co) on a special quasirandom cell of 80 atoms, at 0 K and without the entropy of mixing; the gap is HSE06's without spin–orbit coupling, from that cell's highest filled level to its lowest empty one", "program": "The DFT code, and icet 4.0 for the arrangement", "known_error": "In our tests on 44 magnetic insulators of 3d metals, HSE06 missed the measured gap, mostly an edge of absorption, by 0.7 eV on average, and was usually too wide."}, "notes": ["Those differ slightly, which adds to the error of any difference between the runs, and can by itself fail a check.", "The gap is that of one small arrangement, whose outermost levels may lie on a few atoms, so it can differ in a larger cell.", "In our tests two codes' mixing energies differed by up to 1.3 meV per atom, which here would be 0.03 eV in the interaction parameter.", "HSE06 can hold up the moments of an open d shell, and open a false gap in a compound that is really a metal, or make a real gap far too wide.", "r²SCAN+U can choose the wrong magnetic order for an end member, or give one to a crystal that really has none.", "The cell holds only 4 Co atoms, so it is a rough stand-in for a random alloy.", "The distances are means over each shared site's 6 nearest atoms.", "The formation energy is relative to double hcp La, Ti's fitted energy, Co's fitted energy and O₂'s fitted energy."], "caution": "Some of these results are doubtful; see the notes after them.", "structure": {"cell": {"a": 5.652, "b": 7.918, "c": 5.586}, "sites": [["La", "4c", 0.0451, 0.25, 0.492], [{"Ti": 0.75, "Co": 0.25}, "4a", 0, 0, 0], ["O", "4c", 0.4823, 0.25, 0.5817], ["O", "8d", 0.2075, 0.5429, 0.7076]], "relaxed_in": "r²SCAN+U", "starting_structure": "one between the relaxed LaTiO3 and LaCoO3, both begun in the structure of LaTiO3, which is a measured one from the Crystallography Open Database"}, "values": {"band_gap_eV": 1.44, "mixing_energy_meV_per_atom": -89.3, "interaction_parameter_eV_per_shared_site": -2.381, "formation_energy_eV_per_atom": -3.407, "net_spin_moment_μB_per_atom": null, "mean_sizes_of_spin_moments_in_atomic_spheres_μB": {"Ti": 0.38, "Co": 2.41}, "density_g_per_cm3": 6.31, "volume_Å3_per_atom": 12.5, "volume_above_vegards_law_percent": 0.5, "mean_nearest_neighbour_distances_Å": {"Ti–O": 2.02, "Co–O": 2.11}}, "ground_state": {"method": "r²SCAN+U", "program": "dft", "energy_above_hull_meV_per_atom": 93}, "notes_on_the_results": {"notes": ["LaCoO3 keeps this space group, but differs much from LaTiO3 in its atoms' places or its cell's shape, and the mixing energy and Vegard's law are taken from that form.", "Among measured and predicted phases the hull is of La2Ti2O7 (P2_1), La2TiO5 (Pnma) and Co, and lies 182 meV per atom below those end members.", "The cell's spins were started in the antiferromagnetic order that was found for LaCoO3, with its ions' orbitals filled as in the end members. No other start was tried, so a lower state may exist, and a real alloy's spins may be disordered. The mixing energy is taken from each end member's own lowest state, which for LaTiO3 is antiferromagnetic.", "A U can give moments to a compound with one d electron that really has none, as it does the metal SrVO₃, and VO₂, whose ions really pair. An end member here has similarly small moments, so the alloy's values may share that doubt.", "The structure is the supercell's average, in LaTiO3's symmetry, and the atoms lie up to 0.22 Å from its sites. A learned potential took the relaxation's first steps, and DFT finished it.", "The lowest calculated mixture of competing phases rests on the fitted energy of Co, with which that metal's compounds are usually off by 0.1 eV for each of its atoms, and seldom by over 0.3. Alloys and other metal-rich compounds of Co are left out in r²SCAN+U, and one of them might lower the mixture.", "The cell's net moment of 0.05 μB per atom doesn't count as a value, since it may depend on this one arrangement, and on how its spins were started."]}, "run_times": {"this_property": ["r²SCAN+U single point, 29 runs (20 atoms): from 8 s (72 k-points, light settings) to 37 s (36 k-points, spin-polarised) on 4 vCPUs (AMD EPYC), summing to 10 min.", "r²SCAN+U single point, 36 runs (spin-polarised): from 9 s (20 atoms, 72 k-points, light settings) to 20 min (80 atoms, 48 k-points) on 16 vCPUs, summing to 34 min.", "r²SCAN+U search for the lowest filling of the orbitals, 8 runs (20 atoms, spin-polarised, light settings): from 11 s to 8.9 min (both of those: 18 k-points) on 4 vCPUs (AMD EPYC), summing to 31 min.", "r²SCAN+U relaxation, 12 runs: from 17 s (20 atoms, 36 k-points, spin-polarised, 6 steps) to 9.7 min (80 atoms, 12 k-points, spin-polarised, 7 steps) on 16 vCPUs (AMD EPYC), summing to 16 min.", "r²SCAN+U single point with band energies, 6 runs (spin-polarised): from 21 s (20 atoms, 150 k-points, bands at 43 k-points) to 44 min (80 atoms, 48 k-points, bands at 120 k-points) on 16 vCPUs (AMD EPYC), summing to 68 min.", "The learned potential PET-OMat, first guess at the structure, which DFT may not use (20 atoms): 11 s on 4 vCPUs (AMD EPYC).", "r²SCAN+U single point (20 atoms, 36 k-points, spin-polarised): 3.3 min on 4 vCPUs (AMD EPYC).", "r²SCAN+U single point, 3 runs (20 atoms, 36 k-points, spin-polarised): 22 to 39 s each on 4 vCPUs (AMD EPYC), summing to 93 s.", "r²SCAN+U relaxation, 3 runs (20 atoms, spin-polarised): from 38 s (160 k-points, 4 steps) to 89 s (160 k-points, 7 steps) on 16 vCPUs (AMD EPYC), summing to 3.5 min.", "The learned potential PET-OMat, relaxations of the shaken end members, with the choice of their supercell (80 atoms): 43 s on 4 vCPUs (AMD EPYC).", "icet and the learned potential PET-OMat, search for a special quasirandom structure, and its relaxation to start DFT from (80 atoms): 48 s on 4 vCPUs (AMD EPYC).", "r²SCAN+U relaxation, with its SCF unconverged (80 atoms, 12 k-points, spin-polarised): 15 min on 16 vCPUs (AMD EPYC).", "r²SCAN+U relaxation, unconverged (80 atoms, 12 k-points, spin-polarised, 6 steps): 92 min on 32 vCPUs (AMD EPYC).", "r²SCAN+U relaxation, unconverged (80 atoms, 12 k-points, spin-polarised, 7 steps): 13 min on 16 vCPUs (AMD EPYC).", "HSE06 single point with band energies (80 atoms, 8 k-points, bands at 1 k-point, spin-polarised): 8.1 min on 32 vCPUs (AMD EPYC).", "Together these used 97 vCPU-hours.", "Its runs, timed or not, include those on its pure end members."]}}